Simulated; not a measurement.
{"fragment": "MoBr", "formula": "MoBr", "covered_by": "Br*, 7 in the cell, or 6.2 a nm²", "face": "Mo(110)", "about": "Part of a network of reactions for the thermal atomic layer deposition of Mo on itself. The slab was cut from the crystal at rev-vdW-DF2's lattice (a = 3.149 Å), and is 6.7 Å thick, with its lowest 50% of atoms held. In rev-vdW-DF2's tests of this slab with Cl, CO and an adatom, a finer k-mesh than the energies' moved an energy of adsorption by up to 0.03 eV (1.5%), a wider cell (where the site was the same) by 0.02 eV (0.8%), and more held layers by 0.02 eV (0.9%), where the percentages are of those energies' mean size. ", "method": "Plane-wave PAW DFT in our DFT code. rev-vdW-DF2 made the structures and vibrations, from starts that learned potentials proposed, and r²SCAN+rVV10, optB88-vdW and RPBE are single points on those structures. optB88-vdW is close kin to rev-vdW-DF2, so their agreement shows little. RPBE has no dispersion, so it binds large fragments too weakly, to the slab and to each other. A star marks what is adsorbed. Energies are electronic, with no zero-point energy unless they say so. PET-MAD ran with D3 dispersion. The slab is Mo64, with its lowest 32 atoms held, in a cell of 1.12 nm² by 25 Å, with a dipole correction. Its k-mesh is 2×2 shifted for structures and 3×3 for energies, which are extrapolated from a Gaussian smearing of 0.2 eV. Each energy had a search for lower electronic states. rev-vdW-DF2's also tested for a magnet, and the other methods have spin only where it found one. In a bond or a structure the slab's atoms are marked (s) and the layer's (l), and z is from the slab's highest atom under the layer alone. Atoms count as bonded within 1.22 times the sum of their covalent radii plus 0.1 Å, and hollows of different stacking aren't told apart. Wavenumbers are with the slab held still, so by the reduced mass the stretch of a bond to one of its atoms is too low, by up to about half where that atom is much the lighter. The layer is held still too, so the stretch of a heavy atom's bond to one of its light atoms can be several times too low. The layer's copies are spectators, and whatever the equation names is added to them. Every structure has that same count, which stay whole on the slab but are arranged anew, and its energy is taken against the layer alone, as its own search arranged it, which needn't be the lowest way. What is added can squeeze the spectators into the rest of a small cell, which can cost more than on a wide face at this coverage. Only a metal atom that is added, bare or in a complex, may bond to spectators, and not if one of its ligands is their like. Any other bond to one counts as another species, and so as another step. Whether such a layer would form, or last at a process's temperature, isn't tested here.", "the_layer_alone_in_rev-vdW-DF2": {"copies_by_their_bonds": {"Br to 3 Mo": 6, "Br to 4 Mo": 1}}, "known_errors": ["Against 9 binding energies of H, O and small molecules on Ru, Rh and Ir, derived from measurements, the mean absolute error was 0.33 eV (29% of the mean size) in rev-vdW-DF2, 0.49 (43%) in r²SCAN+rVV10, 0.33 (29%) in optB88-vdW and 0.29 (25%) in RPBE. In rev-vdW-DF2, all of them were too strong. RPBE's error is mostly that of NH₃ and two alkanes, which it binds too weakly or not at all. In rev-vdW-DF2, 7 differences between them of over 0.2 eV (0.61 on average) were 25% off, and 100% had the right sign. So rev-vdW-DF2 missed our pass mark (0.2 eV and 25%, with differences under 50% off and 85% right in sign). Trends between faces are barely tested. No measured case had a halogen, a precursor or a large ligand, or was on Mo or a compound.", "In all 26 whole reactions that were checked against tabulated enthalpies (of metal halides, carbonyls and RuO₄), all four methods put the way from the gaseous precursor to the film too far uphill, by a mean 1.6 to 1.9 eV a molecule (47% to 57% of the mean size). Their spread doesn't show this error, and how it's shared among the steps is unknown.", "That check is of clean faces. Among spectators only two values were checked, water's binding among O on Ru and CO's barrier to burning among O on Rh (with 0.44 of a layer, against the measured 0.5), and the mean absolute error was 0.18 eV (20% of the mean size) in rev-vdW-DF2, 0.33 (37%) in r²SCAN+rVV10, 0.18 (21%) in optB88-vdW and 0.27 (30%) in RPBE. These are too few for a pass.", "A lower arrangement may exist. A fragment that is no step's reactant has seldom had such a start.", "Of 161 random states and tops on covered faces, a search twice as long from another seed found one lower by over 0.1 eV for 29 (18%), by 1.12 eV at most, and only a higher one for 25. It found one for 1 of the 2 that had none.", "In 14 random cases with no spin in the narrower cells, VASP's r²SCAN+rVV10 gave the saddles' heights over their two ends within 0.008 eV of this program's on average (1.0% of their mean size), and 0.04 eV at worst."], "search": "The learned potential PET-MAD relaxed 72 starts, and then 32 changes to the lowest. Some were set aside, as it bonded to a spectator (62 starts). Another learned potential relaxed the lowest again. DFT relaxed 2 of the proposed structures.", "reaction": "Mo(solid) + HBr(g) → MoBr* + 0.5 H2(g)", "its_energy_eV": {"covered": {"rev-vdW-DF2": -0.13, "r²SCAN+rVV10": -0.18, "optB88-vdW": -0.27, "RPBE": 0.27, "range": "0.54 eV, 254% of their mean size (0.14 eV without RPBE)", "signs": "differ, but only by RPBE's"}, "clean": {"rev-vdW-DF2": -0.94, "r²SCAN+rVV10": -1.05, "optB88-vdW": -1.08, "RPBE": -0.64}}, "rise_from_the_clean_face_eV": {"rev-vdW-DF2": 0.81, "r²SCAN+rVV10": 0.87, "optB88-vdW": 0.81, "RPBE": 0.91, "range": "0.10 eV, 12% of their mean size (0.06 eV without RPBE)", "signs": "agree"}, "in_rev-vdW-DF2": {"bonded": "Mo to 4 Mo", "bonded_on_the_clean_face": "Mo to 4 Mo; Br to 1 Mo", "bonds_to_the_slab_Å": {"Mo1–Mo(s)": [2.45, 2.5, 2.5, 3.13]}, "own_bonds_Å": {"Mo1–Br2": 2.47}, "bader_charge_e": -0.14, "bader_charges_e": {"Mo1": 0.4, "Br2": -0.54}, "work_function_eV": {"the_layer_alone": 4.38, "with_it": 4.87}, "wavenumbers_cm-1": "28 29 93 133 165 281", "to_the_nearest_spectators_Å": ["Mo1–Br(l) 3.45", "Mo1–Br(l) 3.45", "Mo1–Br(l) 4.02"], "structure_Å": "Mo1 0.00 0.00 1.67; Br2 0.88 -0.63 3.89; Mo(s) -1.38 -1.10 -0.10; Mo(s) -2.08 1.47 -0.15; Mo(s) 1.37 -0.97 -0.11; Mo(s) 0.58 1.67 -0.10; Br(l) -2.96 -1.74 2.01; Br(l) 0.65 3.37 2.01; Br(l) -3.27 2.31 2.01"}, "doubts": ["Some of these results are doubtful; see the notes after them."], "notes_on_the_results": {"doubts": ["In rev-vdW-DF2 1 of 2 starts of MoBr* didn't stay as they were. The lowest of those bonded to a spectator, or changed or pushed off one, 0.23 eV below the given state, which may be short-lived.", "In rev-vdW-DF2 2 of 5 starts of MoBr* on the clean face didn't stay as they were. The lowest of those became Mo* + Br*, 0.30 eV below the given state, which may be short-lived."]}, "run_times": ["a search for a fragment's layers with the learned potential PET-MAD (78 atoms): 1,186 s on 16 vCPUs (AMD EPYC).", "anneals by molecular dynamics, and relaxations with a learned potential, and not DFT (71 atoms): 87 s on one shared H100.", "relaxations with a learned potential, and not DFT, 2 runs (71 to 73 atoms): 1 s each on one shared H100.", "rev-vdW-DF2 relaxation of a slab in our DFT code, 6 runs (71 to 73 atoms): 37 to 396 s each on 16 vCPUs (AMD EPYC, Intel Xeon).", "rev-vdW-DF2 single point on a slab in our DFT code, with a search for lower electronic states, 4 runs (71 to 73 atoms): 45 to 358 s each on 16 vCPUs (AMD EPYC, Intel Xeon).", "a search for a fragment's poses with the learned potential PET-MAD (66 atoms): 107 s on 16 vCPUs (AMD EPYC).", "a search for a fragment's poses among spectators with the learned potential PET-MAD (73 atoms): 220 s on 16 vCPUs (AMD EPYC).", "r²SCAN+rVV10 single point on a slab in our DFT code, with a search for lower electronic states, 2 runs (71 to 73 atoms): 154 to 165 s each on 16 vCPUs (AMD EPYC).", "optB88-vdW single point on a slab in our DFT code, with a search for lower electronic states, 2 runs (71 to 73 atoms): 58 to 116 s each on 16 vCPUs (AMD EPYC, Intel Xeon).", "RPBE single point on a slab in our DFT code, with a search for lower electronic states, 2 runs (71 to 73 atoms): 44 to 45 s each on 16 vCPUs (AMD EPYC).", "rev-vdW-DF2 force constants of an adsorbate by finite differences in our DFT code (73 atoms): 354 s on 16 vCPUs (Intel Xeon)."]}